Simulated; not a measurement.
{"formula": "Rb3MgH5", "space_group": "I4/mcm", "property": "Seebeck coefficient against doping and temperature", "of": {"carriers": "holes"}, "method": {"name": "Boltzmann equation at a constant relaxation time, on HSE06's bands with spin–orbit coupling, as our own script fitted them to its levels and r²SCAN's", "program": "The DFT code and BoltzTraP2 26.3.1", "known_error": "In our only tests with gaps over 1 eV in r²SCAN, on three oxides and TiCoSb, whose gaps reach 2.2 eV, it fell short of all 14 measured coefficients, typically by a third."}, "notes": ["BoltzTraP2 interpolated the bands from 123 k-points that symmetry leaves distinct, and misses further points near the edges by about 3 meV.", "Each mass is that of one parabolic band with as many holes and the same conductivity or Seebeck coefficient.", "The values without an axis are for grains of all orientations side by side.", "While one sign of carrier conducts, the coefficient depends on how the relaxation time changes with energy, and not on its length. The second set of values has scattering in proportion to the density of states, which in doped crystals missed measurements by more, nearly always falling short, and sometimes had the wrong sign.", "The highest power factor is sought among the dopings of 10¹⁷ to 10²¹ per cm³ that give the coefficient the carriers' own sign, and leave the Fermi level within 0.5 eV of the gap.", "Doping only moves the Fermi level in the static crystal's bands, which is crude at 10²¹ per cm³. Phonon drag and polarons are left out, and whether the crystal can be so doped or so heated isn't calculated.", "The remaining notes are on the crystal's structure and ground state.", "The gap in r²SCAN is typically 20 to 30% too narrow, by our tests."], "structure": {"cell": {"a": 7.885, "c": 12.296}, "sites": [["Rb", "4a", 0, 0, 0.25], ["Rb", "8h", 0.1794, 0.6794, 0], ["Mg", "4b", 0, 0.5, 0.25], ["H", "4c", 0, 0, 0], ["H", "16l", 0.1308, 0.6308, 0.3418]], "relaxed_in": "r²SCAN", "starting_structure": "a calculated one from the Materials Project"}, "values": {"net_doping_per_cm3": [1e+18, 1e+19, 1e+20, 1e+21], "seebeck_coefficient_microvolt_per_K": {"300 K": [522, 326, 147, 44], "600 K": [618, 420, 230, 78], "900 K": [673, 475, 280, 106]}, "seebeck_coefficient_with_scattering_by_density_of_states_microvolt_per_K": {"300 K": [464, 270, 99, 1], "600 K": [554, 356, 166, 15], "900 K": [607, 409, 214, 42]}, "seebeck_coefficient_by_axis_microvolt_per_K": {"a": {"300 K": [522, 326, 146, 41], "600 K": [616, 418, 227, 72], "900 K": [668, 470, 275, 98]}, "c": {"300 K": [523, 327, 148, 49], "600 K": [621, 424, 233, 86], "900 K": [680, 482, 287, 116]}}, "conductivity_over_relaxation_time_1e18_per_ohm_m_s": {"300 K": [0.021, 0.21, 1.9, 13], "600 K": [0.017, 0.17, 1.7, 12], "900 K": [0.014, 0.14, 1.3, 9.9]}, "conductivity_over_relaxation_time_by_axis_1e18_per_ohm_m_s": {"a": {"300 K": [0.019, 0.19, 1.8, 12], "600 K": [0.016, 0.16, 1.5, 11], "900 K": [0.013, 0.13, 1.2, 8.8]}, "c": {"300 K": [0.023, 0.23, 2.2, 16], "600 K": [0.02, 0.2, 1.9, 14], "900 K": [0.016, 0.16, 1.6, 12]}}, "fermi_level_below_the_valence_band_top_eV": {"300 K": [-0.09, -0.03, 0.05, 0.23], "600 K": [-0.25, -0.13, 0.0, 0.2], "900 K": [-0.43, -0.25, -0.06, 0.17]}, "conductivity_mass_in_electron_masses": {"300 K": [1.4, 1.4, 1.5, 2.1], "600 K": [1.6, 1.6, 1.7, 2.4], "900 K": [2.0, 2.0, 2.1, 2.9]}, "seebeck_mass_in_electron_masses": {"300 K": [1.3, 1.3, 1.3, 1.5], "600 K": [1.3, 1.3, 1.3, 1.4], "900 K": [1.3, 1.3, 1.3, 1.3]}, "highest_power_factor_over_relaxation_time_1e10_W_per_m_K2_s": {"300 K": 4.2, "600 K": 10, "900 K": 14}, "doping_at_that_power_factor_per_cm3": {"300 K": 1e+20, "600 K": 3e+20, "900 K": 4e+20}, "seebeck_coefficient_at_that_power_factor_microvolt_per_K": {"300 K": 139, "600 K": 153, "900 K": 174}, "gap_of_these_bands_eV": 4.04}, "ground_state": {"method": "r²SCAN", "program": "dft", "energy_above_hull_meV_per_atom": 15, "magnetic_order": "none"}, "notes_on_the_results": {"notes": ["The bands are r²SCAN's, corrected by a fit to HSE06's own levels at 37 k-points. Near the edges the fit misses a point that is left out of it by about 3 meV, on average.", "The bands have a gap of 4.04 eV, against a gap of 3.46 eV in r²SCAN with spin–orbit coupling.", "Within 0.3 eV of their top, the valence bands have maxima at Γ (one valley)."]}, "run_times": {"this_property": ["r²SCAN+SOC single point with band energies, 5 runs (18 atoms, 3×3×3 k-mesh): from 6 s (bands at 5 k-points) to 24 s (bands at 71 k-points) on 16 vCPUs (AMD EPYC), summing to 69 s.", "Gaussian-process model of a hybrid's correction to the bands, 3 runs: 1 to 2 s each on 4 vCPUs (AMD EPYC), summing to 4 s.", "HSE06+SOC single point with band energies, 2 runs (18 atoms, 16 k-points, light settings): 1.8 min (bands at 14 k-points) and 2.0 min (bands at 18 k-points) on 16 vCPUs (AMD EPYC).", "BoltzTraP2, band interpolation and Boltzmann transport (18 atoms, 7 bands, 123 irreducible k-points): 3 s on 4 vCPUs (AMD EPYC).", "BoltzTraP2, band interpolation and search for valleys (18 atoms, 7 bands, 123 irreducible k-points): 2 s on 4 vCPUs (AMD EPYC).", "Together these used 80 vCPU-minutes."]}}